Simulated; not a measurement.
{"formula": "Ni3Be2Si2", "space_group": "R3m", "property": "Bader charges", "method": {"name": "r²SCAN, with Bader's analysis of the density", "program": "our DFT code", "known_error": "In our tests on over 100 crystals, our DFT code's and VASP's mean charges of an element differed by 0.01 e in the median, and by about 0.3 e at most, in perchlorates, where our DFT code's match a calculation with all the electrons."}, "notes": ["Sites are numbered by element in the order of the structure's list, and are given only where an element's atoms differ by 0.05 e or more.", "A Bader charge is not an oxidation state: in a salt it's usually smaller, and in an alloy it also counts how the atoms share the space.", "Our own script averages the atoms' charges, and gives any maximum of the density on a bond between two like atoms of a non-metal or metalloid to those atoms.", "Electrons between the atoms, as in an electride, count as an atom's unless the density has a maximum there."], "structure": {"cell": {"a": 3.762, "c": 18.05}, "sites": [["Ni", "3a", 0, 0, 0], ["Ni", "3a", 0, 0, 0.2539], ["Ni", "3a", 0, 0, 0.5074], ["Be", "3a", 0, 0, 0.1235], ["Be", "3a", 0, 0, 0.6394], ["Si", "3a", 0, 0, 0.3836], ["Si", "3a", 0, 0, 0.8705]], "relaxed_in": "r²SCAN", "starting_structure": "a calculated one from the Open Quantum Materials Database"}, "values": {"mean_charges_e": {"Ni": -1.2, "Be": 1.58, "Si": 0.23}, "charges_of_unlike_sites_e": {"Ni1": -1.58, "Ni2": -0.65, "Ni3": -1.39, "Si1": 0.05, "Si2": 0.4}, "mean_basin_volumes_Å3": {"Ni": 14.3, "Be": 2.2, "Si": 13.2}}, "ground_state": {"method": "r²SCAN", "program": "our DFT code", "energy_above_hull_meV_per_atom": 15, "magnetic_order": "none"}, "run_times": {"this_property": ["Our DFT code, r²SCAN single point with Bader charges (7 atoms, 1,323 k-points): 31 s on 4 vCPUs (Intel Xeon)."]}}